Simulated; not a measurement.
{"formula": "Pr(HPO3)(H2PO2)·2H2O", "space_group": "P2_12_12_1", "property": "refractive index and optical absorption", "method": {"name": "r²SCAN+rVV10 by independent particles, moved to HSE06's gap, without excitons, local fields, phonons or spin–orbit coupling", "program": "our DFT code", "known_error": "We have no test with 4f electrons held in the core, and in our tests on 54 other crystals with direct gaps over 1.2 eV, it missed the refractive index measured below the gap by 3% on average."}, "notes": ["Local fields would lower the index and the absorption most for light polarised perpendicular to its layers. In our tests on four layered semiconductors, that index less the one within the layers was 0.2 to 0.6 too high, so a large birefringence may be half the real one, and a small one many times too small or of the wrong sign. The 4f electrons of Pr are held in the core, so every transition from or to them is missing, and the real crystal can absorb light below these onsets.", "The onsets share the error of HSE06's gap. In our tests on 19 crystals other than halides to which it gave over 6 eV, HSE06 missed the measured gap, mostly an edge of absorption, by 0.65 eV on average, and was usually too narrow.", "Coordinates of k are in the reciprocal axes of the conventional cell.", "The remaining notes are on the crystal's structure and ground state.", "Pr is calculated as trivalent, with its 4f electrons held in the core, so their moment and levels are left out. Its PAW file is pslibrary's, regenerated with an added f projector that was set by agreement with VASP.", "Pr's filled 4f level can really lie above the anions' bands, and narrow the gap greatly.", "The gap in r²SCAN+rVV10 is usually too narrow, unless a real 4f level lies inside it."], "structure": {"cell": {"a": 6.6, "b": 7.153, "c": 16}, "sites": [["Pr", "4a", 0.1518, 0.16, 0.2285], ["H", "4a", -0.0198, 0.3476, 0.481], ["H", "4a", 0.0528, 0.7611, 0.5847], ["H", "4a", 0.142, 0.3018, 0.6163], ["H", "4a", 0.1994, 0.5576, 0.9876], ["H", "4a", 0.2103, 0.0059, 0.9113], ["H", "4a", 0.2365, 0.8485, 0.5351], ["H", "4a", 0.2354, 0.7801, 0.4042], ["P", "4a", 0.1452, 0.3997, 0.43], ["P", "4a", 0.1952, 0.3414, 0.6995], ["O", "4a", -0.0046, 0.8737, 0.7514], ["O", "4a", 0.0914, 0.5775, 0.3837], ["O", "4a", 0.1586, 0.4914, 0.1985], ["O", "4a", 0.1765, 0.8246, 0.2304], ["O", "4a", 0.1746, 0.13, 0.9321], ["O", "4a", 0.1727, 0.8406, 0.5904], ["O", "4a", 0.2069, 0.2316, 0.3785]], "relaxed_in": "r²SCAN+rVV10", "starting_structure": "a measured one from the Crystallography Open Database"}, "values": {"refractive_index_at_long_wavelengths": 1.6, "electronic_permittivity": 2.55, "refractive_index_at_589_nm": 1.61, "refractive_index_at_589_nm_by_polarisation": {"along a": 1.61, "along b": 1.62, "along c": 1.6}, "birefringence_at_long_wavelengths": 0.024, "birefringence_at_589_nm": 0.025, "abbe_number": 63, "onset_of_direct_absorption_at_1_per_μm_eV": 7.43, "onset_above_band_gap_eV": 0.28, "onset_of_direct_absorption_at_10_per_μm_eV": 7.81, "direct_absorption_at_589_nm_per_μm": 0, "efficiency_of_an_ideal_solar_cell_0.5_μm_thick_by_direct_absorption_percent": 0.0}, "ground_state": {"method": "r²SCAN+rVV10", "program": "our DFT code", "energy_above_hull_meV_per_atom": 43, "magnetic_order_without_4f_moments": "none"}, "notes_on_the_results": {"notes": ["Every transition is moved up by 1.19 eV, which makes the least direct gap 7.35 eV, as in HSE06. The band gap in HSE06 is 7.15 eV, and without phonons nothing is absorbed between the two.", "The transition across r²SCAN+rVV10's least direct gap, at the zone-boundary point k = (0, 0.5, 0), is weak: its Kane energy 2|p|²/m is 0.11 eV, as a mean over polarisations (0.14 along a, 0.15 along b and 0.03 along c). Several states lie at each end, and the Kane energy is summed over those at one end. The first transition at that point whose mean Kane energy is 1 eV or more lies 0.60 eV higher.", "Some polarisation reaches 1 per μm at 7.37 eV, and at 7.58 eV all of them do, a spread of 0.21 eV. By axis, it is first reached at 7.37 eV along a, 7.40 eV along b and 7.58 eV along c.", "Up to 14 eV, the mean ε₂, smoothed by 0.1 eV, has a peak of 3.0 at 12.3 eV."]}, "run_times": {"this_property": ["Our DFT code, HSE06 single point with band energies (68 atoms, 8 k-points, bands at 4 k-points): 3.5 min on 32 vCPUs (AMD EPYC).", "Our DFT code, r²SCAN+rVV10 single point with independent-particle optics (68 atoms, 24 k-points, 346 bands, k·p interpolation between the k-points): 1.7 min on 16 vCPUs (AMD EPYC).", "Our DFT code, r²SCAN+rVV10 single point with independent-particle optics (68 atoms, 24 k-points, 1 k-point for the optics, 144 empty bands): 71 s on 16 vCPUs (AMD EPYC).", "Together these used 2.7 vCPU-hours."]}}